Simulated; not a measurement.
{"formula": "Cu3PO4", "space_group": "P-3m1", "property": "band gap under pressure", "method": {"name": "r²SCAN, from cells of slightly less and more volume with the shape and atoms relaxed, at 0 K", "program": "dft", "known_error": "In our tests of r²SCAN on nine mostly stiff crystals without moments, the gap's dE/d ln V was on average 1.0 eV from the measured one and its dE/dP 7 meV per GPa, though a soft crystal's error per GPa can be many times that."}, "notes": ["The remaining notes are on the crystal's structure and ground state.", "r²SCAN binds monovalent Cu in oxides too weakly against divalent Cu and the metal, by about 0.1 eV for each Cu atom in our test against measurement. So it makes Cu₂O unstable against CuO and Cu, though the real one is stable.", "r²SCAN puts Cu's and Ag's filled d levels too high, so such a compound's gap is typically 0.8 to 1.5 eV too narrow, and can close."], "caution": "Some of these results are doubtful; see the notes after them.", "values": {"gap_slope_with_pressure_meV_per_GPa": -37.3, "gap_slope_with_log_volume_eV": 2.09, "least_direct_gap_slope_with_log_volume_eV": 1.59, "hydrostatic_bulk_modulus_GPa": 56.2}, "structure": {"cell": {"a": 6.308, "c": 5.272}, "sites": [["Cu", "6i", 0.1332, 0.8668, 0.2343], ["P", "2d", "1/3", "2/3", 0.8076], ["O", "2d", "1/3", "2/3", 0.0991], ["O", "6i", 0.2018, 0.7982, 0.6999]], "relaxed_in": "r²SCAN", "starting_structure": "a calculated one from the Open Quantum Materials Database"}, "ground_state": {"method": "r²SCAN", "program": "dft", "energy_above_hull_meV_per_atom": 98, "band_gap_eV": 0.73, "magnetic_order": "none"}, "notes_on_the_results": {"notes": ["With 2% less and more volume (steps of 0.02 in ln V), and the shape and atoms relaxed, the pressure changes by +1.26 and −0.99 GPa, which is a bulk modulus of 56.2 GPa. Each 1% of volume changes a by 0.03% and c by 0.95%.", "The r²SCAN gap changes by −42 meV when squeezed and by +42 meV when stretched, so dE/d ln V is 2.09 eV and dE/dP is −37.3 meV per GPa.", "The least direct gap changes by −32 meV when squeezed and by +31 meV when stretched, so its dE/d ln V is 1.59 eV and its dE/dP is −28.2 meV per GPa.", "Its elastic constants didn't settle whether the structure is mechanically stable, and these results are for it with its symmetry kept."]}, "run_times": {"this_property": ["r²SCAN relaxation in a fixed cell, 5 runs (16 atoms, 243 k-points): from 6 s (2 steps) to 17 s (5 steps) on 16 vCPUs (AMD EPYC), summing to 52 s.", "r²SCAN single point with band energies, 3 runs (16 atoms, 150 k-points, bands at 51 k-points): 13 to 14 s each on 4 vCPUs (AMD EPYC), summing to 40 s.", "Together these used 17 vCPU-minutes."]}}